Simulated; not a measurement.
{"formula": "NbCo9Al2", "space_group": "P4/mmm", "property": "optical response and colour of a metal", "method": {"name": "r²SCAN", "program": "dft", "known_error": "In our tests on 21 metals, its reflectance near 633 nm missed the measured one by 4 percentage points in the median, but by 19 to 28 in copper, TiN and AuAl₂, and in an earlier test by 38 in VN."}, "notes": ["The spectrum is that of independent particles, without local fields or spin–orbit coupling. The free electrons' damping isn't calculated, but taken as 0.1 eV. The transitions between bands are smeared by 0.1 eV, and their lifetimes, which would smooth peaks and dips, are left out.", "A reflectance is a flat surface's at normal incidence, and the colour is that of its mirror reflection in daylight. They and ε are means over polarisations. The film is free-standing and has that mean ε, and the sunlight is AM1.5G. The sphere is far smaller than the wavelength, and a value for a range is a mean over photon energy.", "These are the figures of the magnetic order that is given, and can change much with that order. The plasma energy and colour can be far off if the moments are false.", "The lowest plasmon is taken as the first energy at which ε₁ rises through zero with an ε₂ under 2, or under 5 if that zero is sharp. The strongest peak of energy loss can lie far higher. Over 8 eV ε₁ often grazes zero, so the plasmon can be many eV wide, and another zero could have counted. Its energy hasn't been tested against measurement.", "The remaining notes are on the crystal's structure and ground state.", "r²SCAN puts the magnetic metals Cr, Fe and Co too low in energy beside many of their compounds, so one that has been made can seem unstable, most of all where that element is among its competing phases.", "r²SCAN can give a metal moments that are too large, or that the real one lacks, and can choose the wrong order."], "caution": "The crystal's structure or ground state is in some doubt; see the notes after the results.", "structure": {"cell": {"a": 4.011, "c": 8.791}, "sites": [["Nb", "1a", 0, 0, 0], ["Co", "1c", 0.5, 0.5, 0], ["Co", "2e", 0, 0.5, 0.5], ["Co", "2h", 0.5, 0.5, 0.338], ["Co", "4i", 0, 0.5, 0.178], ["Al", "2g", 0, 0, 0.3402]], "relaxed_in": "r²SCAN", "starting_structure": "a guess, made by putting other elements into another crystal's structure, and relaxing or resizing it with learned potentials"}, "values": {"unscreened_plasma_energy_of_free_electrons_eV": 3.91, "least_unscreened_plasma_energy_over_polarisations_eV": 2.36, "polarisation_of_plasmon_and_onset": "across c", "lowest_plasmon_eV": 16.72, "interband_onset_eV": null, "reflectance_percent": {"450 nm": 56, "550 nm": 55, "633 nm": 58, "650 nm": 58}, "permittivity_at_633_nm": {"ε1": 0.27, "ε2": 27}, "interband_ε2": {"0.5 eV": 73, "0.75 eV": 39, "1 eV": 30, "1.25 eV": 33, "1.5 eV": 32, "2 eV": 27, "3 eV": 18, "5 eV": 6.8}, "colour_CIELAB": {"L*": 79, "a*": 4, "b*": 0, "C*": 4}, "sunlight_absorbed_by_an_opaque_piece_percent": 40, "daylight_through_a_10_nm_film_percent": 20, "width_of_hyperbolic_range_eV": 0.0, "absorption_of_a_small_sphere_in_water_um2_per_um3": {"400 to 700 nm": 12, "700 to 1350 nm": 4.4}, "mean_interband_ε2_from_800_to_2500_nm": 38}, "ground_state": {"method": "r²SCAN", "program": "dft", "energy_above_hull_meV_per_atom": 89, "magnetic_order": "ferromagnetic"}, "notes_on_the_results": {"notes": ["The free electrons' plasma energy is 3.91 eV (4.5 across c and 2.4 along c). The plasmon is given for light polarised across c, where the crystal conducts best. That polarisation's ε₁ first rises through zero at 1.04 eV, but with an ε₂ of 28 that is too damped to count as a plasmon. The lowest zero that is sharp, or has little loss, is the plasmon at 16.72 eV.", "For light polarised across c, the ε₂ of the transitions between bands is already over 1 at 0.3 eV, the lowest energy that is looked at, so no onset is given. A clear window, in which it stays under 1 just above the plasmon, is looked for only where the plasmon lies under 5 eV.", "At 633 nm, by axis, ε is 1.9 + 27i across c and −3.0 + 26i along c. Depending on the polarisation, it reflects 58% across c and 60% along c, a contrast of 2 points.", "The absorption of a small sphere of it in water has no strong, clear peak between 0.5 and 5 eV, but rises to 77 μm² per μm³ by 5 eV. The sphere's plasmon needs ε₁ near −3.5 and a small ε₂.", "From 1.51 eV to 2.01 eV, ε₁ is negative for one polarisation and positive for another, and that is the widest of several such stretches. But to count as hyperbolic it has to be larger in size than ε₂ in both, and no such range is 0.05 eV wide. Within that stretch it comes nearest at 1.63 eV, where ε is 3.5 + 29i across c and −4.3 + 36i along c.", "The remaining notes are on the crystal's structure and ground state.", "The crystal's relaxation moved far from the starting structure."]}, "run_times": {"this_property": ["r²SCAN single point with independent-particle optics (12 atoms, 576 k-points, 193 bands, k·p interpolation between the k-points, spin-polarised): 82 s on 16 vCPUs (AMD EPYC)."]}}